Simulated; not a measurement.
{"series": "Single impacts of O at 25 eV on bare amorphous InGaZnO₄, along the normal", "what_changes": "the aim", "about": "These values are gathered from the members' own records, and the series may have further members that aren't given here. A pair of members is compared in the methods that have both. The methods disagree on it if two put it in opposite orders, each by more than any stated margin, and it's otherwise too close to tell if one is within that margin. Signs are counted likewise. A percentage is null where the mean size is within the margin. Agreement between methods doesn't show that they're right.", "quantities": [{"quantity": "the share of its energy that the projectile takes away, in %", "methods_and_checks": ["Each value is from one trajectory of a neutral atom into a slab at rest, by Born–Oppenheimer dynamics in VASP in the functional that is named. It hasn't been checked against measurements. The periodic cells are small, which can change what leaves and the damage. Such cells were tested against much larger ones with Ar, on a learned potential. Where either cell lost an atom off its top, both lost as many in about 70%. The counts of broken bonds differed by 28% of their mean. Bonds are judged by distance."], "members": [{"member": "a point 0.1 Å from the highest In atom", "note": "In r²SCAN: The O is reflected, and keeps 13.52 eV (54.1% of its energy). Nothing else leaves within 527 fs. Once relaxed, atoms of the slab that have moved by over 1 Å: 1 Ga and 1 O (the deepest began 1.2 Å beneath the host's top). The furthest move is 2.51 Å. Bonds between its remaining atoms that are broken: 1 In–O and 1 Zn–O. New ones: 1 Zn–O, 1 In–O and 1 Ga–O (1.94 to 2.23 Å). Its own record lists a doubt.", "r²SCAN": 54.1}, {"member": "point 1 of an evenly scattered sequence", "note": "In r²SCAN: The O hasn't left by the end, when it's 2.5 Å beneath the host's top, with 0.0 eV of kinetic energy. It's hardly moving along the normal. It's then within a bond's length of 2 Ga and 1 In. Nothing leaves within 229 fs. The computing time ran out before the slab could be relaxed. Its own record lists a doubt.", "r²SCAN": 0.0}]}, {"quantity": "the projectile's greatest depth beneath the host's highest atom, in Å", "methods_and_checks": ["Each value is from one trajectory of a neutral atom into a slab at rest, by Born–Oppenheimer dynamics in VASP in the functional that is named. It hasn't been checked against measurements."], "members": [{"member": "a point 0.1 Å from the highest In atom", "note": "Its own record lists a doubt.", "r²SCAN": -0.05}, {"member": "point 1 of an evenly scattered sequence", "note": "Its own record lists a doubt.", "r²SCAN": 3.05}]}, {"quantity": "the greatest kinetic energy of any of the slab's atoms, in eV", "methods_and_checks": ["Each value is from one trajectory of a neutral atom into a slab at rest, by Born–Oppenheimer dynamics in VASP in the functional that is named. It hasn't been checked against measurements."], "members": [{"member": "a point 0.1 Å from the highest In atom", "note": "Its own record lists a doubt.", "r²SCAN": 10.05}, {"member": "point 1 of an evenly scattered sequence", "note": "Its own record lists a doubt.", "r²SCAN": 14.13}]}, {"quantity": "the potential energy at the step with the greatest force on the projectile, in eV", "methods_and_checks": ["Single points in VASP on structures from one r²SCAN trajectory for each member, counted from the slab at rest and the projectile far away. All the methods share those structures, and what an impact leaves is partly chance, so their agreement doesn't make a jump between members a trend. No such energy has been checked against a measurement."], "members": [{"member": "a point 0.1 Å from the highest In atom", "note": "Its own record lists a doubt.", "r²SCAN": 21.75, "r²SCAN+rVV10": 21.67, "PBEsol": 20.31, "RPBE": 21.85}, {"member": "point 1 of an evenly scattered sequence", "note": "Its own record lists a doubt.", "r²SCAN": 11.86, "r²SCAN+rVV10": 11.75, "PBEsol": 10.48, "RPBE": 12.23}], "agreement": {"margin": 0.2, "all methods": {"on_each_member's_sign": {"agree": 2, "disagree": 0}, "on_each_pair's_order": {"agree": 1, "disagree": 0}}, "r²SCAN+rVV10 against r²SCAN": {"on_each_member's_sign": {"agree": 2, "disagree": 0}, "on_each_pair's_order": {"agree": 1, "disagree": 0}, "mean_difference": -0.095, "mean_absolute_difference_as_percent_of_the_mean_size": 0.6, "mean_absolute_difference_in_changes_between_members_as_percent_of_their_mean_size": 0.3}, "PBEsol against r²SCAN": {"on_each_member's_sign": {"agree": 2, "disagree": 0}, "on_each_pair's_order": {"agree": 1, "disagree": 0}, "mean_difference": -1.41, "mean_absolute_difference_as_percent_of_the_mean_size": 8.4, "mean_absolute_difference_in_changes_between_members_as_percent_of_their_mean_size": 0.6}, "RPBE against r²SCAN": {"on_each_member's_sign": {"agree": 2, "disagree": 0}, "on_each_pair's_order": {"agree": 1, "disagree": 0}, "mean_difference": 0.235, "mean_absolute_difference_as_percent_of_the_mean_size": 1.4, "mean_absolute_difference_in_changes_between_members_as_percent_of_their_mean_size": 2.7}}}]}